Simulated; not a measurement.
{"formula": "Tl4SrZn3F12", "space_group": "Im-3m", "property": "effective masses", "method": {"name": "r²SCAN without spin–orbit coupling or phonons, as the bare bands' conductivity masses, averaged over each edge's carriers at 300 K", "program": "The DFT code and BoltzTraP2 26.3.1"}, "notes": ["The distance to the next band is the least at one k-point, among the states within 0.1 eV of the edge.", "Spin–orbit coupling on its heavy atoms can change the masses markedly.", "The calculated cell is nearly 4 copies of a smaller one. That folds the bands, so the next band can be the same one, brought from another wavevector.", "The remaining notes are on the crystal's structure and ground state.", "Without spin–orbit coupling, the gap in r²SCAN of a halide of Tl or Pb is typically about 10% too narrow.", "With spin–orbit coupling a gap in r²SCAN is usually too narrow, so it needn't be nearer the real one than the gap without."], "caution": "Some of these results are doubtful; see the notes after them.", "values": {"electron_mass_mₑ": 0.58, "electron_density_of_states_mass_mₑ": 0.56, "effective_density_of_conduction_states_at_300_K_per_cm3": 1e+19, "distance_to_the_next_conduction_band_eV": 0.15, "hole_mass_mₑ": 3.4, "hole_density_of_states_mass_mₑ": 12, "effective_density_of_valence_states_at_300_K_per_cm3": 1.1e+21, "distance_to_the_next_valence_band_eV": 0.0}, "structure": {"cell": {"a": 8.525}, "sites": [["Tl", "8c", 0.25, 0.25, 0.25], ["Sr", "2a", 0, 0, 0], ["Zn", "6b", 0, 0.5, 0.5], ["F", "12d", 0.25, 0, 0.5], ["F", "12e", 0.2731, 0, 0]], "relaxed_in": "r²SCAN", "starting_structure": "a calculated one from the Alexandria database"}, "ground_state": {"method": "r²SCAN", "program": "dft", "energy_above_hull_meV_per_atom": 38, "magnetic_order": "none"}, "notes_on_the_results": {"notes": ["Three bands meet at the valence top, to within 5 meV."], "on_the_method": {"known_error": "We have no test on bands as narrow as its holes', whose masses depend strongly on the functional, and whose real carriers often hop as small polarons."}}, "run_times": {"this_property": ["r²SCAN single point with band energies, 2 runs (20 atoms, 3×3×3 k-mesh): 6 s (bands at 1 k-point) and 23 s (bands at 16 k-points) on 4 vCPUs (Intel Xeon).", "r²SCAN single point with band energies, 5 runs (20 atoms, 3×3×3 k-mesh): from 12 s (bands at 70 k-points) to 39 s (bands at 320 k-points) on 16 vCPUs (Intel Xeon), summing to 1.9 min.", "BoltzTraP2, band interpolation and Boltzmann transport (20 atoms, 9 bands, 385 irreducible k-points): 11 s on 4 vCPUs (Intel Xeon).", "Together these used 33 vCPU-minutes."]}}